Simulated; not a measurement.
{"formula": "YNiCu3", "space_group": "Cmcm", "property": "electric field gradients and quadrupole couplings", "method": {"name": "r²SCAN", "program": "our DFT code", "known_error": "In our tests on 74 crystals, 83 quadrupole couplings of various elements lay typically 10% from the measured ones, and within 25% four times in five, though small ones can be far off."}, "notes": ["The gradients are for atoms at rest. Vzz is the tensor's principal value of largest size. A coupling is the size of eQVzz/h, for the isotope's tabulated quadrupole moment Q (Stone, IAEA, INDC(NDS)-0833, 2021). A site's number counts its element's sites in the structure's order.", "The gradient at Ni is less sure than the known error says. In our repeats of gradients over 0.3 × 10²¹ V/m² that passed our other checks, our DFT code's and VASP's sizes differed by over a quarter at 17 of 48 sites of Ni and 12 of 44 of Ir, against 4% of all others."], "caution": "Some of these results are doubtful; see the notes after them.", "structure": {"cell": {"a": 5.275, "b": 11.695, "c": 4.798}, "sites": [["Y", "4c", 0, 0.3933, 0.25], ["Ni", "4a", 0, 0, 0], ["Cu", "4c", 0, 0.8132, 0.25], ["Cu", "8g", 0.23, 0.1482, 0.25]], "relaxed_in": "r²SCAN", "starting_structure": "a calculated one from the Alexandria database"}, "values": {"sites": {"Y": {"Vzz_1e21_V_per_m2": 4.82, "asymmetry": 0.99}, "Ni": {"Vzz_1e21_V_per_m2": 2.02, "asymmetry": 0.81, "isotope": "61Ni", "quadrupole_coupling_size_MHz": 7.92, "highest_NQR_line_MHz": 4.37}, "Cu1": {"Vzz_1e21_V_per_m2": 5.58, "asymmetry": 0.64, "Vzz_axis": "along a", "isotope": "63Cu", "quadrupole_coupling_size_MHz": 29.7, "highest_NQR_line_MHz": 15.8}, "Cu2": {"Vzz_1e21_V_per_m2": -4.34, "asymmetry": 0.09, "Vzz_axis": "towards a neighbouring Cu", "isotope": "63Cu", "quadrupole_coupling_size_MHz": 23.1, "highest_NQR_line_MHz": 11.6}}}, "ground_state": {"method": "r²SCAN", "program": "our DFT code", "energy_above_hull_meV_per_atom": 99, "magnetic_order": "none"}, "notes_on_the_results": {"notes": ["By Löwdin's projections, Cu1's d orbitals hold 9.75 electrons, and dxy + dx²−y² − (dxz + dyz)/2 − dz² is +0.01, with z along the axis of Vzz; Cu2's d orbitals hold 9.73 electrons, and dxy + dx²−y² − (dxz + dyz)/2 − dz² is 0.00, with z along the axis of Vzz. These counts move charge from anions to cations, so they compare only between sites with like neighbours, and to about 0.03 electron. A positive imbalance makes Vzz more positive, but uneven p orbitals, which aren't counted, often outweigh it.", "At Y and Ni, a coarser mesh of k-points may change the gradient by up to a quarter, or by 0.04 × 10²¹ V/m² where it is small.", "Where the asymmetry is near 1, Vzz's sign and axis say little."]}, "run_times": {"this_property": ["Our DFT code, r²SCAN single point with electric field gradients, 2 runs (10 atoms): 11 s (1,280 k-points) and 34 s (2,646 k-points) on 16 vCPUs.", "Our DFT code, r²SCAN single point (10 atoms, 720 k-points): 58 s on 4 vCPUs (Intel Xeon).", "Together these used 16 vCPU-minutes."]}}